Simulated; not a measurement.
{"material": "amorphous SiO₂/largely crystalline HfO₂ with an oxide layer of 50% Pb and 50% Ti", "family": "dipole layers between amorphous silica and largely crystalline hafnia", "design": {"dopant": "Ti", "codopant": "Pb", "share": 50}, "added_cations_1e14_per_cm2": {"Pb": 3.63, "Ti": 3.63}, "method": "Learned potentials made this structure. NEP89 quenched the two films, and PET-MAD relaxed them, and then, with every mass set to 25 u, melted the middle of the stack at 5000 K, held it at 3200 K for 4.5 ps, cooled it to 1400 K in 9 ps and then to 100 K, and relaxed it. r²SCAN at 500 eV (PAW, Γ point, dipole correction) then relaxed it for up to 12 steps, towards 0.12 eV/Å. Atoms tagged 0 stayed where the potentials put them, and those tagged 2 moved as one body. The undoped stacks' and crystalline oxides' values were calculated beforehand in the DFT code, with the same PAW files. A threshold shift is the vacuum step of a blank, which is the same stack with a layer of HfO₂, less this stack's.", "check_against_measurements": "This method missed its check: for six elements, differences between mean shifts were 0.32 V off, where 0.25 was allowed and predicting no change gives 0.44. That supports a large change's direction, and not its size. The other quantities are unchecked. No measured shift was compared for Pb. Measured with Ti alone, in other stacks: about +0.25 V for 1 nm of its oxide (Maeng et al., Applied Physics Letters 96, 082905, 2010).", "limits": "There is no silicon channel, gate metal or fixed charge, and the layer was put at the interface by hand. The potentials have no explicit long-range electrostatics. PET-MAD's energies favour large dipoles more than r²SCAN's do, so it probably exaggerates differences between layers. The slab's free faces can set its gap. The melt's height is fixed by an assumed volume for each oxide, which the added thickness mostly repeats.", "note": "This is one small glass. Its step scatters from glass to glass by 0.6 to 1.2 V, depending on the layer, so only the mean of many is a prediction. A state's shares are as the DFT code divides it among the atoms, and another division would give other shares.", "zero_of_the_shifts": "The blank only adds HfO₂ to HfO₂, which should shift nothing, yet its vacuum step lies 0.26 ± 0.05 V from that of the stack with no layer, for an unknown cause. So the zero of these shifts is unsure by about that much, and those from the blank were mostly more negative than the measured ones.", "threshold_shift_of_all_cells_V": {"mean": -0.456, "standard_error": 0.061, "cells": 127, "mean_from_the_stack_with_no_layer": -0.196}, "r2SCAN": {"vacuum_step_hafnia_less_silica_eV": -2.224, "slab_gap_eV": 1.32, "highest_filled_state_shares": {"Si": 0.06, "O": 0.93, "Hf": 0.0, "Pb": 0.0, "Ti": 0.0}, "lowest_empty_state_shares": {"Si": 0.01, "O": 0.2, "Hf": 0.01, "Pb": 0.01, "Ti": 0.78}, "threshold_shift_V": 0.292, "largest_force_left_eV_per_angstrom": 0.101, "dopants": {"Pb": {"effective_coordination_number": 4.08, "oxygen_bond_angstrom": 2.434, "share_of_its_oxygens_on_Si": 0.71, "share_of_its_oxygens_on_Hf": 0.07}, "Ti": {"effective_coordination_number": 3.93, "oxygen_bond_angstrom": 1.854, "share_of_its_oxygens_on_Si": 0.27, "share_of_its_oxygens_on_Hf": 0.53}}, "Si_O_Si_bridges": 42, "oxygens_on_one_Si": 12, "O_O_bonds": 0}, "structure_from_the_learned_potentials": {"cell_angstrom": [10.5, 10.5, 29.0], "elements": "Si O O O O Si Si O O O Si O Si O O Si Si O Si Si O O O O O O O Si O O Si O O O O O O O Si O Si Si O O Si O Si O O O O Si O O O O Si O O O Si O O Si O O Si O O Si Si Si O Hf Hf O O O O O O O O Hf O Hf O O O O O Hf O Hf O Hf O O O O O Hf Hf O O Hf Hf O O O O O Hf Hf O O O O Hf Hf O O O O Hf Hf O O O O Hf Hf O O Hf Hf O Hf Hf O O O Hf O O Pb Pb O O O Ti Ti O O O O O O Ti Pb Ti Pb O O", "tags": "00000101101101110010101010110010110000110110010101101101111000011010010022122212111111222121212112212111221211122211112212211211122222211221221111111111111111111111", "positions_angstrom": [[2.89, 8.423, 5.657], [7.888, 6.806, 6.006], [8.286, 2.009, 6.984], [9.665, 8.575, 5.509], [4.387, 8.602, 5.082], [10.059, 2.816, 15.716], [6.776, 9.222, 8.539], [4.314, 3.796, 9.459], [8.408, 9.317, 16.513], [8.072, 8.752, 7.675], [0.078, 8.241, 11.066], [10.326, 4.47, 10.074], [1.938, 3.24, 6.724], [7.212, 10.487, 9.454], [5.161, 2.987, 16.524], [9.469, 5.787, 9.702], [1.843, 8.073, 8.198], [3.144, 2.26, 6.245], [8.112, 6.844, 12.161], [1.388, 6.0, 6.199], [5.906, 2.003, 10.439], [4.971, 0.527, 5.492], [1.454, 7.553, 11.788], [1.742, 9.541, 5.3], [8.276, 5.9, 10.834], [8.966, 5.626, 8.194], [10.273, 7.206, 9.834], [6.949, 10.068, 16.56], [0.643, 9.047, 7.657], [0.4, 2.81, 6.42], [0.559, 0.781, 9.906], [2.182, 4.626, 5.961], [4.189, 7.578, 11.385], [9.997, 4.451, 15.484], [7.006, 9.18, 5.247], [5.868, 2.868, 5.936], [1.496, 6.551, 7.731], [10.315, 5.756, 5.902], [2.732, 7.209, 10.769], [6.171, 8.11, 9.586], [8.16, 8.385, 6.081], [6.606, 0.594, 10.853], [7.679, 0.938, 12.004], [10.125, 0.452, 6.03], [8.85, 5.644, 6.57], [2.106, 0.743, 9.845], [0.329, 9.528, 6.119], [2.35, 8.317, 9.67], [4.987, 1.571, 7.996], [10.468, 1.947, 11.021], [2.73, 5.75, 10.063], [9.874, 1.693, 7.001], [10.488, 9.799, 10.63], [5.573, 9.924, 11.397], [2.157, 7.042, 5.222], [6.721, 7.684, 12.123], [5.617, 8.321, 11.104], [2.122, 3.483, 10.941], [9.354, 7.95, 12.15], [5.635, 9.435, 7.412], [4.702, 1.822, 6.403], [6.578, 3.609, 8.298], [3.113, 8.473, 7.274], [0.528, 3.479, 11.185], [6.856, 8.232, 18.564], [1.97, 3.516, 8.309], [2.762, 4.147, 9.614], [10.328, 1.296, 8.486], [8.047, 4.34, 6.106], [5.438, 2.719, 9.062], [7.188, 3.207, 6.828], [5.518, 9.542, 5.799], [3.445, 2.1, 22.09], [10.444, 0.63, 23.484], [1.709, 7.467, 18.405], [6.94, 2.099, 22.095], [5.189, 4.587, 23.86], [5.195, 7.028, 23.911], [3.402, 3.575, 18.224], [5.196, 9.836, 23.856], [8.568, 0.65, 19.981], [9.668, 7.177, 15.248], [6.981, 3.239, 18.302], [3.473, 10.053, 19.764], [0.218, 9.913, 14.768], [10.483, 4.93, 19.78], [10.441, 4.627, 21.903], [10.439, 7.351, 22.098], [10.45, 9.878, 21.899], [8.782, 8.66, 20.198], [1.697, 9.834, 23.854], [5.108, 7.508, 17.706], [3.442, 4.628, 21.905], [3.435, 4.942, 19.753], [10.442, 2.102, 22.097], [6.901, 4.718, 19.801], [10.405, 8.797, 18.116], [3.443, 7.348, 22.101], [8.69, 4.587, 23.859], [10.458, 0.976, 18.314], [6.947, 7.347, 22.092], [1.64, 2.149, 18.547], [8.742, 7.454, 18.418], [1.763, 6.039, 20.015], [1.697, 1.775, 23.907], [3.445, 0.629, 23.482], [5.032, 2.188, 18.538], [8.688, 7.031, 23.918], [1.024, 2.279, 16.195], [3.488, 8.641, 18.272], [8.697, 3.478, 20.288], [3.449, 9.873, 21.9], [6.943, 5.881, 23.487], [8.691, 3.217, 22.386], [6.919, 0.793, 15.385], [10.491, 6.293, 18.262], [5.36, 5.914, 19.304], [1.71, 0.738, 20.036], [6.942, 0.632, 23.486], [8.692, 8.467, 22.383], [3.388, 1.026, 18.189], [1.69, 4.583, 23.859], [8.696, 9.84, 23.851], [5.128, 8.778, 20.33], [8.823, 2.177, 18.717], [1.692, 8.464, 22.383], [6.807, 0.579, 17.904], [3.21, 6.07, 17.912], [5.128, 3.474, 20.208], [5.19, 1.78, 23.913], [5.192, 3.219, 22.385], [5.196, 8.465, 22.384], [1.686, 7.026, 23.913], [6.943, 9.877, 21.902], [10.438, 5.879, 23.489], [6.843, 9.874, 19.818], [1.761, 3.486, 20.2], [1.693, 3.217, 22.383], [3.44, 5.879, 23.49], [8.506, 5.942, 19.762], [8.69, 1.78, 23.912], [6.944, 4.625, 21.904], [10.445, 10.074, 19.791], [8.791, 2.375, 16.655], [0.176, 4.054, 12.649], [8.395, 10.116, 13.719], [1.413, 1.177, 14.162], [8.116, 5.947, 13.494], [5.246, 0.736, 19.932], [2.856, 4.613, 15.303], [6.92, 2.599, 16.096], [8.553, 5.72, 15.378], [7.905, 6.18, 16.964], [5.708, 9.048, 16.437], [5.155, 6.078, 16.302], [7.378, 3.853, 14.984], [10.451, 3.484, 18.42], [9.744, 2.032, 14.279], [3.993, 4.728, 16.585], [8.387, 3.274, 12.741], [10.423, 8.693, 16.053], [1.214, 5.713, 14.214], [1.644, 8.719, 20.137], [1.486, 7.894, 16.36]]}, "structure_after_r2SCAN": {"cell_angstrom": [10.5, 10.5, 29.0], "elements": "Si O O O O Si Si O O O Si O Si O O Si Si O Si Si O O O O O O O Si O O Si O O O O O O O Si O Si Si O O Si O Si O O O O Si O O O O Si O O O Si O O Si O O Si O O Si Si Si O Hf Hf O O O O O O O O Hf O Hf O O O O O Hf O Hf O Hf O O O O O Hf Hf O O Hf Hf O O O O O Hf Hf O O O O Hf Hf O O O O Hf Hf O O O O Hf Hf O O Hf Hf O Hf Hf O O O Hf O O Pb Pb O O O Ti Ti O O O O O O Ti Pb Ti Pb O O", "tags": "00000101101101110010101010110010110000110110010101101101111000011010010022122212111111222121212112212111221211122211112212211211122222211221221111111111111111111111", "positions_angstrom": [[2.89, 8.423, 5.657], [7.888, 6.806, 6.006], [8.286, 2.009, 6.984], [9.665, 8.575, 5.509], [4.387, 8.602, 5.082], [9.656, 2.465, 15.519], [6.776, 9.222, 8.539], [4.29, 3.811, 9.458], [7.943, 8.954, 16.297], [8.072, 8.752, 7.675], [0.021, 8.167, 11.104], [10.256, 4.409, 10.104], [1.938, 3.24, 6.724], [7.169, 10.499, 9.443], [4.698, 2.564, 16.268], [9.436, 5.744, 9.704], [1.843, 8.073, 8.198], [3.144, 2.26, 6.245], [8.0, 6.76, 12.1], [1.388, 6.0, 6.199], [5.853, 2.02, 10.431], [4.971, 0.527, 5.492], [1.418, 7.525, 11.822], [1.742, 9.541, 5.3], [8.178, 5.87, 10.751], [8.966, 5.626, 8.194], [10.261, 7.138, 9.867], [6.475, 9.675, 16.324], [0.643, 9.047, 7.657], [0.4, 2.81, 6.42], [0.533, 0.697, 9.893], [2.182, 4.626, 5.961], [4.154, 7.543, 11.368], [9.58, 4.098, 15.322], [7.006, 9.18, 5.247], [5.868, 2.868, 5.936], [1.496, 6.551, 7.731], [10.315, 5.756, 5.902], [2.681, 7.179, 10.789], [6.157, 8.102, 9.566], [8.16, 8.385, 6.081], [6.487, 0.574, 10.805], [7.542, 0.884, 11.972], [10.125, 0.452, 6.03], [8.85, 5.644, 6.57], [2.065, 0.627, 9.854], [0.329, 9.528, 6.119], [2.317, 8.274, 9.681], [4.987, 1.571, 7.996], [10.406, 1.855, 10.996], [2.668, 5.71, 10.115], [9.874, 1.693, 7.001], [10.408, 9.721, 10.675], [5.45, 9.913, 11.333], [2.157, 7.042, 5.222], [6.679, 7.706, 12.084], [5.556, 8.307, 11.061], [2.067, 3.422, 10.929], [9.306, 7.782, 12.186], [5.635, 9.435, 7.412], [4.702, 1.822, 6.403], [6.578, 3.609, 8.298], [3.113, 8.473, 7.274], [0.475, 3.375, 11.163], [6.379, 7.763, 18.336], [1.97, 3.516, 8.309], [2.728, 4.124, 9.631], [10.328, 1.296, 8.486], [8.047, 4.34, 6.106], [5.412, 2.74, 9.046], [7.188, 3.207, 6.828], [5.518, 9.542, 5.799], [2.942, 1.63, 21.844], [9.941, 0.159, 23.237], [1.238, 7.0, 18.203], [6.437, 1.629, 21.848], [4.686, 4.117, 23.614], [4.692, 6.558, 23.665], [2.926, 3.108, 17.973], [4.693, 9.366, 23.61], [8.078, 0.191, 19.751], [9.249, 6.833, 15.226], [6.501, 2.809, 18.031], [2.981, 9.604, 19.522], [-0.047, 9.639, 14.698], [9.976, 4.477, 19.545], [9.938, 4.157, 21.657], [9.936, 6.881, 21.852], [9.946, 9.408, 21.653], [8.293, 8.192, 19.95], [1.194, 9.364, 23.608], [4.631, 7.081, 17.473], [2.939, 4.158, 21.658], [2.942, 4.466, 19.508], [9.939, 1.632, 21.851], [6.414, 4.258, 19.549], [9.94, 8.348, 17.905], [2.94, 6.878, 21.854], [8.187, 4.117, 23.612], [9.958, 0.519, 18.071], [6.444, 6.877, 21.846], [1.147, 1.7, 18.289], [8.267, 7.0, 18.145], [1.273, 5.564, 19.801], [1.194, 1.305, 23.66], [2.942, 0.159, 23.235], [4.551, 1.724, 18.277], [8.185, 6.561, 23.672], [0.6, 1.926, 16.059], [3.005, 8.189, 18.056], [8.18, 3.002, 20.045], [2.946, 9.403, 21.653], [6.44, 5.411, 23.241], [8.188, 2.747, 22.139], [6.442, 0.416, 15.176], [10.015, 5.84, 18.041], [4.869, 5.445, 19.056], [1.214, 0.278, 19.784], [6.438, 0.161, 23.24], [8.189, 7.997, 22.136], [2.903, 0.567, 17.948], [1.187, 4.113, 23.613], [8.193, 9.37, 23.605], [4.638, 8.312, 20.085], [8.317, 1.707, 18.461], [1.189, 7.994, 22.136], [6.346, 0.144, 17.7], [2.711, 5.599, 17.685], [4.645, 3.002, 19.96], [4.687, 1.31, 23.667], [4.688, 2.749, 22.139], [4.692, 7.995, 22.138], [1.183, 6.556, 23.666], [6.44, 9.407, 21.656], [9.935, 5.409, 23.242], [6.358, 9.41, 19.572], [1.278, 3.019, 19.952], [1.19, 2.747, 22.137], [2.936, 5.409, 23.244], [8.012, 5.479, 19.5], [8.187, 1.31, 23.666], [6.441, 4.155, 21.658], [9.949, 9.626, 19.556], [8.346, 1.975, 16.39], [0.082, 3.857, 12.647], [8.198, 9.999, 13.64], [1.171, 0.886, 13.999], [7.848, 5.749, 13.342], [4.756, 0.275, 19.678], [2.423, 4.154, 15.054], [6.476, 2.254, 15.819], [8.154, 5.365, 15.196], [7.38, 5.726, 16.758], [5.232, 8.647, 16.24], [4.661, 5.659, 16.07], [6.96, 3.496, 14.714], [9.94, 3.027, 18.206], [9.431, 1.717, 14.057], [3.535, 4.276, 16.348], [8.199, 3.091, 12.459], [10.054, 8.368, 15.905], [0.888, 5.502, 14.099], [1.154, 8.256, 19.922], [1.084, 7.494, 16.185]]}, "run_times": ["melt and quench of 2 cells with the learned potential PET-MAD, 64 runs (164 atoms): 3,334 to 6,077 s each on 4 vCPUs (AMD EPYC).", "r²SCAN relaxation, 127 runs (164 atoms): 115 to 1,108 s each on 16 vCPUs (AMD EPYC, Intel Xeon).", "HSE06 single point, 4 runs (164 atoms): 477 to 693 s each on 16 vCPUs (AMD EPYC)."]}